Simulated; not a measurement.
{"formula": "(NH4)2VOF4·H2O", "space_group": "P2_1/c", "property": "orbital make-up of the electronic states", "method": {"name": "r²SCAN+U+rVV10 (U = 1 eV on V), with Löwdin's projections of the states", "program": "our DFT code", "known_error": "In our tests on eleven compounds of Cr to Ni, VASP's U, which acts on other orbitals than our DFT code's, gave the d states 1 to 9 points more of the valence edge, in one made the lowest empty state another band's, and moved the d states' centre up by up to 0.4 eV and the anion's p down by up to 0.6 in the five where those were compared, while another choice of orbitals often changes a share by 10 to 60% of itself."}, "notes": ["Our DFT code projects the states on free atoms' orbitals, made orthogonal by Löwdin's method, and our own script averages over energy, so counts and shares are approximate.", "A shell's centre is the mean energy of the middle 80% of its filled states, over all its element's atoms, and its marks are the means around their 10% and 90% points. Its count includes its share of the bonds, so a formally empty shell has one too.", "What a shell has below the lowest energy that is counted, as in the 2s bands of N, O and F, is left out, so its count can be short.", "Energies are from the valence-band top, and states are counted down to −12 eV. A shell may have gaps between its marks, so its centre is a mean and needn't be a level. Weight in a distant band can pull a mark far out, and the centre too.", "The U lowers the filled states of the shell that it acts on and raises the empty ones, so these figures depend on its size.", "The shares of the highest filled and the lowest empty state are means over any states that are degenerate with them. Those within 0.3 eV can differ, since a flatter band nearby can outweigh that state.", "The rest of the states lies in shells that aren't named, such as most elements' outer s, or in no orbital, as between the atoms. Most metals' empty p shells aren't projected on, so their neighbours' counts and shares take in part of that weight.", "The remaining notes are on the crystal's structure and ground state.", "r²SCAN+U+rVV10 can choose the wrong magnetic order, or give one to a crystal that really has none.", "A U can give moments to a compound with one d electron that really has none, as it does the metal SrVO₃, and VO₂, whose ions really pair."], "caution": "The crystal's structure or ground state is in some doubt; see the notes after the results.", "structure": {"cell": {"a": 7.068, "b": 9.676, "c": 9.449, "beta": 98.57}, "sites": [["N", "4e", 0.1339, 0.1781, 0.0479], ["N", "4e", 0.2777, 0.6113, 0.8613], ["H", "4e", -0.0032, 0.6577, 0.4223], ["H", "4e", 0.1288, 0.148, 0.9425], ["H", "4e", 0.1394, 0.6006, 0.8083], ["H", "4e", 0.166, 0.2181, 0.5567], ["H", "4e", 0.2428, 0.1279, 0.1118], ["H", "4e", 0.3071, 0.5362, 0.9389], ["H", "4e", 0.289, 0.7073, 0.9073], ["H", "4e", 0.3738, 0.6038, 0.7907], ["H", "4e", 0.4546, 0.2307, 0.8272], ["H", "4e", 0.4394, 0.6233, 0.5602], ["V", "4e", 0.2772, 0.5393, 0.2373], ["O", "4e", 0.158, 0.6601, 0.1488], ["O", "4e", 0.4562, 0.1343, 0.8597], ["F", "4e", 0.0837, 0.0924, 0.7666], ["F", "4e", 0.2588, 0.6035, 0.4309], ["F", "4e", 0.3282, 0.0749, 0.5803], ["F", "4e", 0.4668, 0.1169, 0.2437]], "relaxed_in": "r²SCAN+U+rVV10 (U = 1 eV on V)", "starting_structure": "a calculated one from the Materials Project"}, "values": {"filled_shells": {"N 2p": {"electrons_per_atom": 4.2, "centre_eV": -8.33, "lower_mark_eV": -8.8, "upper_mark_eV": -5.9}, "H 1s": {"electrons_per_atom": 0.4, "centre_eV": -8.48, "lower_mark_eV": -8.9, "upper_mark_eV": -7.6}, "V 3d": {"electrons_per_atom": 2.9, "centre_eV": -3.29, "lower_mark_eV": -5.6, "upper_mark_eV": 0.0}, "O 2p": {"electrons_per_atom": 4.8, "centre_eV": -3.97, "lower_mark_eV": -8.2, "upper_mark_eV": -2.7}, "F 2p": {"electrons_per_atom": 5.6, "centre_eV": -4.45, "lower_mark_eV": -6.0, "upper_mark_eV": -3.3}}, "shares_within_0.3_eV_of_the_valence_band_top_percent": {"V 3d": 80, "F 2p": 18, "the rest": 1}, "shares_within_0.3_eV_of_the_conduction_band_bottom_percent": {"V 3d": 69, "O 2p": 22, "F 2p": 4, "H 1s": 1, "the rest": 3}, "shares_of_the_highest_filled_state_percent": {"V 3d": 80, "F 2p": 18, "the rest": 1}, "shares_of_the_lowest_empty_state_percent": {"V 3d": 70, "O 2p": 22, "F 2p": 3, "H 1s": 2, "the rest": 3}, "other_spins_edge_below_the_valence_band_top_eV": 2.64, "other_spins_edge_above_the_conduction_band_bottom_eV": 0.76, "top_and_bottom_have_opposite_spins": false}, "ground_state": {"method": "r²SCAN+U+rVV10", "program": "our DFT code", "energy_above_hull_meV_per_atom": 8, "magnetic_order": "ferromagnetic", "kind_of_order_is_decided_in_this_method": false}, "notes_on_the_results": {"notes": ["The remaining notes are on the crystal's structure and ground state.", "The magnetic order is undecided, since the lowest states are too close to rank with confidence.", "The electrons with a U may settle in several states, and this is the lowest that a search found in this cell."]}, "run_times": {"this_property": ["Our DFT code, r²SCAN+U+rVV10 single point with density of states (76 atoms, 36 k-points, 288-point k-mesh for the density of states, spin-polarised): 6.0 min on 16 vCPUs (Intel Xeon)."]}}